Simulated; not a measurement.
{"formula": "PtAg2Au5", "space_group": "Pbam", "property": "relaxed structure and formation energy", "method": {"name": "r²SCAN", "program": "dft", "known_error": "On alloys and other crystals with few anions or none in our tests, it missed measured formation enthalpies by 0.05 eV per atom and volumes by 1.5% on average. Its competing phases and elements may have used any of our builds. Put on one zero, their energies agreed within 0.13 meV per atom in nine of ten, but about one magnetic run in fifty ended in another state."}, "notes": ["A learned potential took the relaxation's first steps, and DFT finished it. No distortion of lower symmetry was looked for, except any that an order of spins or orbitals brings, so the crystal may be unstable against one.", "The values with spin–orbit coupling rest on a further run, with no atom moved. All the others leave it out.", "The hull is built from a list of measured and predicted phases of these elements, in the same method. Most of those were relaxed by a learned potential and then loosely by DFT, which in a few left the potential's cell as it was.", "In our tests the cohesive energies of 22 transition metals missed by 0.4 eV per atom on average, and a compound carries its elements' errors in proportion.", "The states at the Fermi level are averaged over about 0.1 eV.", "A label such as Au1 counts that element's sites, in the structure's order.", "The formation energy is relative to fcc Pt, fcc Ag and fcc Au.", "Our list of phases has no other structure of this formula, so none was compared."], "values": {"formation_energy_eV_per_atom": -0.051, "energy_above_hull_meV_per_atom": 5, "cohesive_energy_eV_per_atom": 3.62, "band_gap_eV": 0.0, "states_at_fermi_level_per_eV_per_atom": 0.28, "unenhanced_sommerfeld_coefficient_mJ_per_K2_per_mol_of_atoms": 0.65, "density_g_per_cm3": 16.96, "volume_Å3_per_atom": 17.08, "magnetic_order": "none", "formation_energy_with_spin_orbit_eV_per_atom": -0.047, "band_gap_with_spin_orbit_eV": 0.0, "states_at_fermi_level_with_spin_orbit_per_eV_per_atom": 0.3, "dimensions_of_bonding": 3, "is_polar": false, "nearest_neighbours_Å": {"Ag–Au": 2.85, "Pt–Au": 2.85}, "neighbours": {"Pt": "8 Au (4 at 2.85, 2 at 2.86 and 2 at 2.89 Å) and 4 Ag at 2.91 Å [cuboctahedron]", "Ag": "10 Au at 2.85 to 2.91 Å and 2 Pt at 2.91 Å [cuboctahedron]", "Au1": "4 Ag at 2.88 Å, 2 Pt at 2.89 Å and 6 Au (2 at 2.90 and 4 at 2.91 Å) [cuboctahedron]", "Au2": "1 Pt at 2.86 Å, 4 Ag (2 at 2.88 and 2 at 2.91 Å) and 7 Au (4 at 2.89, 1 at 2.90 and 2 at 2.92 Å) [cuboctahedron]", "Au3": "2 Pt at 2.85 Å, 4 Ag (1 at 2.85, 1 at 2.87 and 2 at 2.91 Å) and 6 Au (2 at 2.89, 2 at 2.91 and 2 at 2.92 Å) [cuboctahedron]"}, "lowest_mixture_of_other_formulas": [{"formula": "AgAu3", "space_group": "Pm-3m", "share_of_atoms": 0.833, "formation_energy_eV_per_atom": -0.06, "structure_is_from": "the Materials Project"}, {"formula": "PtAg", "space_group": "R-3m", "share_of_atoms": 0.083, "formation_energy_eV_per_atom": -0.082, "structure_is_from": "the Materials Project"}, {"formula": "Pt", "share_of_atoms": 0.083}], "energy_above_that_mixture_meV_per_atom": 5}, "structure": {"cell": {"a": 5.777, "b": 11.53, "c": 4.104}, "sites": [["Pt", "2a", 0, 0, 0], ["Ag", "4h", 0.2449, 0.3748, 0.5], ["Au", "2c", 0, 0.5, 0], ["Au", "4g", 0.0073, 0.7517, 0], ["Au", "4h", 0.2408, 0.1223, 0.5]], "relaxed_in": "r²SCAN", "before_relaxation": {"source": "a calculated one from the Alexandria database", "space_group": "Pbam", "cell": {"a": 5.783, "b": 11.531, "c": 4.219}, "sites": [["Pt", "2a", 0, 0, 0], ["Ag", "4h", 0.2453, 0.3747, 0.5], ["Au", "2c", 0, 0.5, 0], ["Au", "4g", 0.0066, 0.7519, 0], ["Au", "4h", 0.2413, 0.1221, 0.5]]}}, "notes_on_the_results": {"notes": ["No lower state came from starting with parallel or opposed spins."]}, "run_times": {"relaxation_and_ground_state": ["The learned potential PET-MAD, first guess at the structure, which DFT may not use (16 atoms): 10 s on 4 vCPUs (AMD EPYC).", "r²SCAN single point, 4 runs (16 atoms): from 24 s (144 k-points, light settings) to 44 s (32 k-points, spin-polarised) on 4 vCPUs (Intel Xeon), summing to 2.1 min.", "r²SCAN single point, 9 runs: from 8 s (16 atoms, 150 k-points, spin-polarised, light settings) to 71 s (32 atoms, 75 k-points, spin-polarised, light settings) on 16 vCPUs, summing to 4.8 min.", "r²SCAN relaxation (16 atoms, 140 k-points, 6 steps): 32 s on 16 vCPUs (Intel Xeon).", "r²SCAN single point with band energies (16 atoms, 180 k-points, bands at 156 k-points): 13 s on 16 vCPUs (AMD EPYC).", "r²SCAN single point with density of states (16 atoms, 64 k-points, 512-point k-mesh for the density of states): 30 s on 16 vCPUs (Intel Xeon).", "r²SCAN+SOC single point with density of states (16 atoms, 64 k-points, 512-point k-mesh for the density of states): 37 s on 16 vCPUs (AMD EPYC).", "Together these used 1.9 vCPU-hours."]}}